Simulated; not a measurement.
{"formula": "Sn4SbTe3", "space_group": "I4/mmm", "property": "Mössbauer parameters", "of": {"nucleus": "121Sb"}, "method": {"name": "r²SCAN+rVV10", "program": "dft", "known_error": "In our tests its isomer shifts missed 16 measured ones by 0.5 mm/s on average, and its quadrupole couplings missed 83 measured ones of various elements, three of them Sb's, by 10% in the median."}, "notes": ["The parameters are for atoms at rest. Velocities are for the γ ray of 37.13 keV. The coupling is eQVzz, for the ground level's tabulated quadrupole moment Q of −543 mb (Stone, IAEA, INDC(NDS)-0833, 2021).", "The isomer shift is against InSb, from the density at the nucleus by a straight line that is fitted to the measured shifts of 16 sites. In our tests that line put InSb itself at +0.47 mm/s, and not at zero. How well it ranks similar crystals hasn't been tested.", "Spin–orbit coupling is left out, which can move the gradients at and beside Sn, Sb and Te. In our tests it moved some heavy elements' by next to nothing, and Bi's in Bi₂Se₃ by over half."], "structure": {"cell": {"a": 6.233, "c": 12.616}, "sites": [["Sn", "4c", 0, 0.5, 0], ["Sn", "4e", 0, 0, 0.2428], ["Sb", "2a", 0, 0, 0], ["Te", "2b", 0, 0, 0.5], ["Te", "4d", 0, 0.5, 0.25]], "relaxed_in": "r²SCAN+rVV10", "starting_structure": "a calculated one from the Alexandria database"}, "values": {"sites": {"Sb": {"isomer_shift_mm_per_s": -0.93, "quadrupole_coupling_mm_per_s": 3.61, "Vzz_1e21_V_per_m2": -8.23, "asymmetry": 0, "Vzz_axis": "along c (towards a neighbouring Sn)"}}}, "ground_state": {"method": "r²SCAN+rVV10", "program": "dft", "energy_above_hull_meV_per_atom": 22, "magnetic_order": "none"}, "notes_on_the_results": {"notes": ["By Löwdin's projections, Sb's valence shell holds 1.66 s and 3.42 p electrons, of which the p orbital along the axis of Vzz holds 1.18 electrons, and the two across it 1.12 each on average. These counts move charge from anions to cations, so they compare only between sites with like neighbours, and to about 0.03 electron. In our tests an imbalance of under 0.2 electron followed the gradient poorly. In a few test crystals an s electron was worth about −19 mm/s of shift, and a p electron +1."]}, "run_times": {"this_property": ["r²SCAN+rVV10 single point with electric field gradients, 2 runs (8 atoms): 17 s (800 k-points) and 18 s (1,600 k-points) on 16 vCPUs (AMD EPYC).", "r²SCAN+rVV10 single point (8 atoms, 392 k-points): 28 s on 4 vCPUs (AMD EPYC).", "Together these used 11 vCPU-minutes."]}}